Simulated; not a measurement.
{"formula": "Ba2NiPdIn4", "space_group": "Amm2", "property": "Bader charges", "method": {"name": "r²SCAN, with Bader's analysis of the density", "program": "our DFT code", "known_error": "In our tests on over 100 crystals, our DFT code's and VASP's mean charges of an element differed by 0.01 e in the median, and by about 0.3 e at most, in perchlorates, where our DFT code's match a calculation with all the electrons."}, "notes": ["Sites are numbered by element in the order of the structure's list, and are given only where an element's atoms differ by 0.05 e or more.", "A Bader charge is not an oxidation state: in a salt it's usually smaller, and in an alloy it also counts how the atoms share the space.", "Our own script averages the atoms' charges, and gives any maximum of the density on a bond between two like atoms of a non-metal or metalloid to those atoms.", "Electrons between the atoms, as in an electride, count as an atom's unless the density has a maximum there."], "structure": {"cell": {"a": 7.92, "b": 4.498, "c": 11.995}, "sites": [["Ba", "2a", 0, 0, 0], ["Ba", "2b", 0.5, 0, 0.0876], ["Ni", "2a", 0, 0, 0.2671], ["Pd", "2b", 0.5, 0, 0.8184], ["In", "4c", 0.1847, 0, 0.7146], ["In", "4c", 0.2987, 0, 0.369]], "relaxed_in": "r²SCAN", "starting_structure": "a calculated one from the Open Quantum Materials Database"}, "values": {"mean_charges_e": {"Ba": 1.21, "Ni": -0.65, "Pd": -0.97, "In": -0.2}, "charges_of_unlike_sites_e": {"In1": -0.24, "In2": -0.16}, "mean_basin_volumes_Å3": {"Ba": 28.8, "Ni": 19.1, "Pd": 24.4, "In": 28.2}}, "ground_state": {"method": "r²SCAN", "program": "our DFT code", "energy_above_hull_meV_per_atom": 45, "magnetic_order": "none"}, "run_times": {"this_property": ["Our DFT code, r²SCAN single point with Bader charges (8 atoms, 432 k-points): 54 s on 4 vCPUs (AMD EPYC)."]}}